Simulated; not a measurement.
{"material": "amorphous Si₆₉Li₂₄B₇ oxide", "family": "silicate glasses and oxynitrides", "design": {"base": "Si", "second": "Li", "second_percent": 24, "third": "B", "third_percent": 7, "fourth": null, "fourth_percent": 0, "nitrogen": 0}, "nominal_atomic_percent": {"B": 2.69, "Li": 9.21, "O": 61.61, "Si": 26.49}, "method": "One cell of this glass, which learned potentials quenched from the melt and DFT then relaxed. One cell's values scatter about the glass's. Springs kept the hot anions from pairing. So fast a quench leaves more disorder than a real glass has, and the composition may really crystallise or unmix. VASP then calculated the cells in r²SCAN+rVV10 at one k-point, without spin. A cell counts as relaxed if no force is over 0.15 eV/Å. A learned potential proposes how the ions follow a strain or a field, and directions in which it slides are pinned. That can leave one cell's modulus a fifth too high. The moduli are Voigt's averages, an upper bound. Neighbours are counted within 1.32 times the cation's usual distance to its three nearest anions, and their means are over the cations. The mean bond length averages each kind of bond's median. The formation energy is from the elements' crystals and molecules, whose runs had their own cutoff and k-meshes, with no correction. The electrons' responses are plain r²SCAN's. The spectrum is of independent electrons on a finer mesh, with the empty bands raised by HSE06's shift. Tauc's line is fitted where α is 30,000 to 200,000 per cm, and no gap is given where it ends well below the cells' lowest transitions. The index is at 633 nm, from ε∞ in a finite field, with that spectrum's dispersion.", "check_against_measurements": {"summary": "Against measurements on dense films and bulk glasses of oxides and oxynitrides, this method's mean error, and its root-mean-square error in a change, were: density 1% low and 5% (45 cases); Young's modulus 18% low and 21% (29 cases); index 1% high and 3% (34 cases); dielectric constant κ 3% low and 37% (76 cases); Tauc gap 13% low and 23% (31 cases, and 1 with no value). Over amorphous materials of all sorts, they were 1% high and 2% for 50 bond lengths, and 1% high and 13% for 53 coordination numbers. No formation energy or thermal conductivity was compared.", "properties": {"density": {"bar": "met", "least_change_taken_as_resolved": "12%"}, "Young's modulus": {"bar": "missed, with an error in a change of 21% (23% among films), against a bar of 11% and 64% for predicting no change", "least_change_taken_as_resolved": "26%"}, "refractive index": {"bar": "missed, with an error in a change of 4.1% among films, against a bar of 3.5% and 19% for predicting no change", "least_change_taken_as_resolved": "7%"}, "dielectric constant κ": {"bar": "missed, with an error in a change of 37% (45% among films), against a bar of 15% and 90% for predicting no change", "least_change_taken_as_resolved": "57%"}, "Tauc gap": {"bar": "missed, with an error in a change of 23%, against a bar of 9% and 39% for predicting no change", "least_change_taken_as_resolved": "26%"}, "mean bond length": {"bar": "missed, with an error in a change of 2.7% among films, against a bar of 2% and 22% for predicting no change", "least_change_taken_as_resolved": "4%"}, "mean coordination number": {"bar": "missed, with an error in a change of 13% (15% among films), against a bar of 10% and 69% for predicting no change", "least_change_taken_as_resolved": "17%"}}}, "atoms_in_the_cell": {"B": 2, "Li": 10, "O": 62, "Si": 27}, "density_g_per_cm3": 2.339, "youngs_modulus_gpa": 47.586, "mean_coordination": 3.872, "mean_bond_length_angstrom": 1.713, "formation_energy_ev_per_atom": -2.847, "bulk_modulus_gpa": 26.114, "shear_modulus_gpa": 19.889, "failures": [], "structure_from_the_learned_potential": {"cubic_cell_side_angstrom": 10.979, "positions_angstrom": {"B": [[9.583, 8.267, 3.874], [10.865, 7.445, 5.704]], "Li": [[5.757, 5.887, 1.421], [4.503, 3.937, 7.518], [2.85, 0.407, 2.211], [5.98, 3.794, 10.811], [4.689, 1.394, 0.209], [0.673, 2.269, 1.244], [4.772, 0.352, 3.677], [6.519, 4.851, 4.768], [8.682, 5.777, 1.885], [10.903, 4.797, 0.994]], "O": [[3.036, 2.753, 4.506], [4.277, 7.46, 1.576], [5.079, 2.029, 7.962], [0.687, 10.522, 6.842], [6.804, 3.024, 1.714], [8.977, 1.714, 0.835], [0.372, 7.848, 6.91], [2.834, 6.514, 7.746], [9.464, 2.225, 7.128], [7.25, 3.296, 7.948], [7.185, 0.489, 7.872], [4.233, 3.045, 10.651], [1.031, 9.132, 9.062], [8.304, 8.214, 3.426], [8.897, 6.024, 9.529], [0.76, 1.644, 5.343], [3.829, 10.928, 8.682], [7.026, 5.954, 2.93], [0.409, 6.387, 5.024], [4.314, 8.356, 8.979], [4.543, 1.504, 2.034], [6.307, 9.057, 1.559], [4.821, 4.047, 3.122], [0.53, 8.946, 0.705], [7.129, 6.76, 5.415], [7.658, 0.428, 5.35], [2.726, 8.975, 6.993], [3.393, 5.28, 0.607], [6.058, 1.908, 4.007], [0.799, 1.798, 8.11], [4.941, 7.593, 6.567], [4.939, 4.278, 5.747], [7.283, 8.063, 10.254], [2.859, 5.369, 4.472], [1.474, 3.542, 0.262], [10.653, 8.47, 3.072], [8.597, 1.912, 3.329], [9.575, 0.987, 9.444], [5.203, 10.939, 6.308], [5.655, 8.116, 3.777], [10.051, 3.573, 9.287], [9.236, 4.859, 7.174], [9.345, 4.056, 1.832], [6.489, 5.556, 10.562], [7.826, 3.246, 5.4], [2.898, 9.861, 10.775], [3.989, 9.92, 2.766], [5.537, 10.18, 10.408], [2.728, 4.347, 9.03], [10.226, 6.57, 1.225], [9.798, 8.122, 5.222], [7.012, 1.767, 10.043], [2.878, 1.17, 6.666], [1.546, 4.571, 6.619], [2.322, 7.375, 10.599], [1.7, 6.993, 2.079], [0.722, 3.906, 4.158], [8.021, 10.426, 10.958], [6.897, 6.741, 8.069], [1.411, 1.596, 2.75], [0.402, 5.712, 8.671], [7.103, 9.092, 6.68]], "Si": [[4.228, 0.744, 7.364], [0.214, 7.682, 1.749], [1.26, 1.053, 6.728], [5.47, 2.633, 2.618], [1.171, 9.124, 7.457], [4.144, 9.768, 9.734], [6.551, 7.541, 6.721], [6.815, 10.655, 6.514], [8.395, 0.943, 10.555], [1.624, 8.835, 10.527], [6.816, 9.362, 0.077], [6.632, 1.893, 8.463], [1.844, 5.281, 8.058], [3.932, 4.126, 4.533], [2.909, 3.948, 10.685], [7.583, 1.838, 4.551], [1.367, 5.09, 5.06], [4.939, 8.721, 2.434], [9.889, 5.1, 8.691], [3.714, 7.824, 7.556], [8.461, 2.786, 1.943], [7.333, 6.539, 9.656], [1.468, 2.425, 4.083], [2.905, 6.749, 1.021], [10.268, 2.139, 8.547], [7.038, 7.262, 3.823], [8.471, 3.467, 6.869]]}}, "structure_relaxed_by_dft": {"cubic_cell_side_angstrom": 10.934, "positions_angstrom": {"B": [[9.53, 8.254, 3.86], [10.799, 7.436, 5.699]], "Li": [[5.657, 5.801, 1.418], [4.461, 3.926, 7.533], [2.796, 0.395, 2.2], [6.016, 3.724, 10.779], [4.67, 1.34, 0.196], [0.564, 2.241, 1.18], [4.68, 0.349, 3.747], [6.49, 4.8, 4.735], [8.627, 5.765, 1.846], [10.899, 4.798, 1.043]], "O": [[2.995, 2.743, 4.432], [4.265, 7.436, 1.575], [5.064, 2.017, 7.932], [0.674, 10.506, 6.794], [6.796, 2.973, 1.703], [9.012, 1.723, 0.826], [0.343, 7.837, 6.909], [2.815, 6.484, 7.687], [9.435, 2.214, 7.093], [7.234, 3.292, 7.921], [7.169, 0.483, 7.858], [4.243, 3.017, 10.604], [1.066, 9.139, 9.022], [8.257, 8.167, 3.391], [8.862, 6.008, 9.514], [0.724, 1.682, 5.305], [3.781, 10.881, 8.62], [6.971, 5.899, 2.912], [0.401, 6.388, 5.011], [4.294, 8.319, 8.914], [4.516, 1.463, 2.028], [6.225, 9.122, 1.584], [4.82, 4.017, 3.103], [0.545, 8.947, 0.712], [7.122, 6.701, 5.397], [7.669, 0.407, 5.338], [2.714, 8.944, 6.912], [3.391, 5.25, 0.618], [6.046, 1.868, 3.994], [0.826, 1.819, 8.072], [4.933, 7.546, 6.512], [4.901, 4.226, 5.733], [7.239, 8.018, 10.276], [2.85, 5.364, 4.445], [1.466, 3.523, 0.249], [10.612, 8.47, 3.073], [8.594, 1.886, 3.315], [9.568, 0.955, 9.397], [5.202, 10.886, 6.273], [5.627, 8.073, 3.782], [9.991, 3.552, 9.262], [9.217, 4.859, 7.144], [9.326, 4.059, 1.838], [6.452, 5.508, 10.538], [7.798, 3.23, 5.372], [2.929, 9.815, 10.753], [3.897, 9.859, 2.841], [5.545, 10.161, 10.313], [2.747, 4.317, 8.978], [10.179, 6.577, 1.213], [9.728, 8.109, 5.211], [7.017, 1.772, 10.018], [2.875, 1.173, 6.587], [1.517, 4.539, 6.577], [2.308, 7.341, 10.552], [1.693, 6.979, 2.08], [0.7, 3.928, 4.089], [8.013, 10.387, 0.019], [6.861, 6.706, 8.061], [1.335, 1.585, 2.699], [0.416, 5.682, 8.659], [7.1, 9.035, 6.675]], "Si": [[4.211, 0.746, 7.31], [0.213, 7.685, 1.751], [1.256, 1.078, 6.673], [5.454, 2.59, 2.605], [1.169, 9.114, 7.412], [4.141, 9.731, 9.668], [6.538, 7.488, 6.698], [6.815, 10.596, 6.498], [8.398, 0.939, 10.52], [1.634, 8.816, 10.487], [6.786, 9.344, 0.105], [6.614, 1.89, 8.439], [1.841, 5.245, 8.016], [3.908, 4.103, 4.502], [2.913, 3.918, 10.636], [7.575, 1.811, 4.533], [1.35, 5.088, 5.023], [4.885, 8.699, 2.466], [9.852, 5.085, 8.672], [3.696, 7.79, 7.484], [8.456, 2.775, 1.94], [7.295, 6.506, 9.644], [1.419, 2.434, 4.022], [2.896, 6.721, 1.021], [10.243, 2.129, 8.511], [7.002, 7.209, 3.806], [8.45, 3.467, 6.837]]}}, "run_times": ["melt and quench on the learned potential PET-MAD-S 1.6 (with VASP's single points, to correct its pressure), 6 runs (99 to 102 atoms): 7,574 to 13,119 s each on 4 vCPUs (AMD EPYC).", "r²SCAN+rVV10 relaxation in VASP, 6 runs (99 to 102 atoms): 207 to 628 s each on 16 vCPUs (AMD EPYC, Intel Xeon).", "r²SCAN response to a field in VASP, 4 runs (99 to 102 atoms): 1,266 to 1,541 s each on 16 vCPUs (AMD EPYC).", "r²SCAN+rVV10 force constants in VASP, 4 runs (99 to 102 atoms): 396 to 866 s each on 16 vCPUs (AMD EPYC, Intel Xeon).", "r²SCAN+rVV10 elastic constants in VASP, with no result: 888 s on 16 vCPUs (AMD EPYC).", "HSE06 levels in VASP, 4 runs (99 to 102 atoms): 145 to 161 s each on 16 vCPUs (AMD EPYC).", "r²SCAN optical spectrum in VASP, 4 runs (99 to 102 atoms): 369 to 850 s each on 16 vCPUs (AMD EPYC, Intel Xeon).", "r²SCAN+rVV10 elastic constants in VASP, 5 runs (99 to 102 atoms): 730 to 1,057 s each on 16 vCPUs (AMD EPYC, Intel Xeon).", "r²SCAN response to a field in VASP (again, by damped steps, as the Born charges had missed their sum rule), 2 runs (101 to 102 atoms): 1,582 to 2,346 s each on 16 vCPUs (AMD EPYC, Intel Xeon)."]}